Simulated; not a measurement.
{"subject": "a clean grain boundary", "material": "Al (fcc)", "boundary": "Σ67 (337)[1-10] symmetric tilt boundary", "method": "Plane-wave PAW DFT in our DFT code, at 0 K, without vibrations or spin–orbit coupling. The cell is a periodic bicrystal of 54 atoms, with two equivalent boundaries about 13 Å apart. r²SCAN relaxed its atoms (to 0.01 eV/Å, from a shaken start in place of the program's test for saddles) and its third vector, with the other two held at r²SCAN's bulk lattice. The boundary's energy is the bicrystal's excess over the perfect crystal, on the same k-points in the plane. The work of separation is the energy to part one boundary into two faces in the same repeat, so it has no plastic work and no larger reconstruction. The faces are as the cut leaves them, and may keep part of the boundary. r²SCAN relaxed the faces on a coarser mesh, and their energy is on the bicrystal's. The values in PBEsol and RPBE are single points on r²SCAN's structures, scaled evenly to each method's own bulk volume. The bicrystal's mesh has 144 k-points, a Gaussian smearing of 0.15 eV is extrapolated to none, and the smooth cutoff's middle is 450 eV in r²SCAN, 450 eV in PBEsol and 450 eV in RPBE. The search for lower electronic states was on for these energies.", "search": "Potentials only proposed the structures. 1,389 trials, many with annealing, varied the grains' slide and the boundary's number of atoms, in repeats of up to 2 coincidence cells. Most ran on the learned potential NEP89, and the learned potential PET-MAD ranked the best. The first two searches, which were independent, ended on the same energy. r²SCAN relaxed 4 candidates, and this is the lowest that ended soundly, or the simplest within 0.003 J/m² plus 0.7% of it. The cut is the weakest that the potential found among 39 flat and wavy ones, with the two weakest compared in r²SCAN.", "lab_check": "This sort missed its lab check, of clean boundaries in metals. The median of three of our higher-energy boundaries stood for a polycrystal. The energies were measured hot, and ours are at 0 K. Works of separation are unchecked.", "our_tests": "These are of samples from all our crystals. Of 62 boundaries searched again, about three times as long and from other seeds, 4 fell by 3 to 5% in energy and no other by over 1%. In 30, grains 1.7 times as thick changed the energy by 1.3% on average (at most 6.5%), and the excess volume by 0.03 Å (10% of its mean). Relaxing 13 again, with no symmetry and the program's own tolerances and test for saddles, left 12 within 0.5%, while one grain of the other transformed. On six, VASP's r²SCAN was within 3% of our DFT code's in the work of separation, and in the energy within 4%, or 0.003 J/m² for a twin of 0.02.", "doubts": ["Some of these results are doubtful; see the notes after them."], "geometry": {"relation": "The upper grain is the lower one turned by 180° about the boundary's normal.", "disorientation_deg": 60.5, "lower_grain's_directions": {"x": "[1-10]", "y": "[77-6]"}, "r²SCAN_lattice_constants_A": [3.995, 3.995, 3.995], "in_series": ["symmetric tilt about [1-10], at 62.4° (the tilt angle, which is 0° on (001))"]}, "boundary_energy_J_m2": {"r²SCAN": 0.483, "PBEsol": 0.39, "RPBE": 0.347}, "work_of_separation_J_m2": {"r²SCAN": 1.7, "PBEsol": 1.85, "RPBE": 1.4}, "agreement": "The methods agree on the sign of the boundary's energy, and span 28% of r²SCAN's value. The methods agree on the sign of the work of separation, and span 26% of r²SCAN's value.", "r²SCAN_plain_faces": {"about": "r²SCAN relaxed the perfect crystal's slab, 14 Å thick or more and in its smallest repeat, at the flat cut on this plane that the potential found weakest. Where the grains' planes differ, it's the mean of their two slabs. The work to those faces is the work of that cleaving less the boundary's energy.", "work_of_cleaving_the_perfect_crystal_J_m2": 2.14, "work_of_separation_to_those_faces_J_m2": 1.66}, "r²SCAN_form": {"about": "A bond joins atoms within 3.41 Å. An atom is disturbed if its nearest shells, of twelve or more atoms, lie, as a root mean square, over a tenth of the shortest bond from their places in either grain. A hole's radius is the distance from its middle to the nearest nucleus. Counts are for one boundary.", "excess_volume_A3_per_A2": 0.24, "repeat_in_coincidence_cells": 1, "repeat's_area_A2": 32.7, "the_boundary's_plane_is": "no mirror or glide plane", "disturbed_atoms_per_nm2": 30.6, "net_bonds_missing_per_nm2": 6.1, "bonds_cut_in_separation_per_nm2": 45.9, "shortest_distances_A": {"bicrystal": {"Al–Al": 2.62}, "bulk": {"Al–Al": 2.82}}, "roomiest_hole's_radius_A": {"bicrystal": 2.16, "bulk": 2.0}}, "r²SCAN_sites": {"about": "The 12 most disturbed of the boundary's unlike sites, and then the bulk's.", "columns": ["element", "height_over_the_boundary_A", "in_each_repeat", "bonds", "shortest_bond_A", "mean_bond_A", "voronoi_volume_A3"], "rows": [["Al", -0.54, 1, 12, 2.81, 2.87, 16.9], ["Al", -0.36, 1, 11, 2.71, 2.81, 16.3], ["Al", 0.77, 1, 11, 2.77, 2.84, 17.0], ["Al", 0.82, 1, 11, 2.62, 2.79, 16.0], ["Al", -1.99, 1, 11, 2.77, 2.82, 16.7], ["Al", -1.8, 1, 11, 2.62, 2.8, 16.2], ["Al", -0.79, 1, 13, 2.79, 2.95, 17.3], ["Al", 1.91, 1, 11, 2.71, 2.76, 15.3], ["Al", 2.04, 1, 13, 2.74, 2.97, 17.4], ["Al", 4.2, 1, 12, 2.71, 2.83, 15.6], ["Al", 4.76, 1, 12, 2.75, 2.9, 17.0], ["Al", 1.95, 1, 12, 2.77, 2.83, 16.1], ["Al", "bulk", null, 12, 2.82, 2.82, 15.9]]}, "r²SCAN_other_forms": [{"repeat_in_coincidence_cells": 1, "boundary_energy_J_m2": 0.511, "excess_volume_A3_per_A2": 0.19}, {"repeat_in_coincidence_cells": 1, "boundary_energy_J_m2": 0.517, "excess_volume_A3_per_A2": 0.27}], "r²SCAN_structure": {"about": "The relaxed bicrystal, in Cartesian Å. One boundary lies at z = 13.41, and the other at about 0.", "cell": [[2.825, 0.0, 0.0], [-1.412, 11.56, 0.0], [0.0, 0.0, 26.828]], "atoms": ["Al -0.71 8.83 0.77", "Al 0.71 4.20 0.82", "Al 2.12 2.07 1.91", "Al 0.71 6.73 1.95", "Al -0.71 11.29 2.04", "Al 2.12 4.58 3.15", "Al 0.71 9.20 3.29", "Al 0.71 2.36 4.20", "Al -0.71 7.03 4.41", "Al 2.12 0.07 4.76", "Al 0.71 4.80 5.54", "Al -0.71 9.45 5.81", "Al 2.12 2.53 6.55", "Al 0.71 7.23 6.85", "Al 0.71 0.29 7.37", "Al 2.12 4.96 7.94", "Al 0.71 9.64 8.28", "Al 0.71 2.70 8.97", "Al -0.71 7.39 9.26", "Al 2.12 0.49 9.95", "Al 0.71 5.12 10.38", "Al -0.71 9.81 10.69", "Al 2.12 2.90 11.42", "Al 0.71 7.55 11.61", "Al 0.71 0.76 12.62", "Al 2.12 5.31 12.87", "Al 0.71 9.95 13.05", "Al 2.12 2.73 14.19", "Al 0.71 7.36 14.23", "Al -0.71 9.49 15.32", "Al 0.71 4.83 15.36", "Al 2.12 0.27 15.46", "Al -0.71 6.99 16.56", "Al 0.71 2.36 16.71", "Al 0.71 9.20 17.61", "Al 2.12 4.53 17.83", "Al -0.71 11.49 18.17", "Al 0.71 6.76 18.95", "Al 2.12 2.11 19.22", "Al -0.71 9.03 19.96", "Al 0.71 4.33 20.27", "Al 0.71 11.27 20.78", "Al -0.71 6.60 21.36", "Al 0.71 1.92 21.69", "Al 0.71 8.86 22.38", "Al 2.12 4.17 22.67", "Al -0.71 11.07 23.37", "Al 0.71 6.44 23.79", "Al 2.12 1.75 24.11", "Al -0.71 8.66 24.83", "Al 0.71 4.01 25.03", "Al 0.71 10.80 26.03", "Al -0.71 6.25 26.28", "Al 0.71 1.61 26.46"]}, "notes_on_the_results": {"doubts": ["Few or none of the search's random starts led straight to this form, so a lower one may well exist.", "With all its atoms free, the cleaved cell's thin grains or its second boundary changed, and r²SCAN's work of separation was 1.59 J/m². So the half of it around that boundary was held, which can leave the work a few per cent high.", "The grains are distorted even in their middles (an atom's neighbours lie up to 0.13 Å from their places), so the two boundaries interact. ", "Its other forms may differ from it only in their grains' thickness."]}, "run_times": ["search for the boundary's low forms, on the learned potential NEP89 (in LAMMPS) and the learned potential PET-MAD, 2 runs: 324 to 345 s each on 16 vCPUs (Intel Xeon).", "r²SCAN relaxation of the bulk, in our DFT code (1 atoms): 8 s on 16 vCPUs (AMD EPYC).", "r²SCAN relaxation of one form of the boundary, with single points of it and of the perfect crystal, in our DFT code, 4 runs (54 to 60 atoms): 56 to 362 s each on 16 vCPUs (AMD EPYC, Intel Xeon).", "r²SCAN single points of the bicrystal and the perfect crystal, in our DFT code, 3 runs (28 to 54 atoms): 309 to 742 s each on 16 vCPUs (Intel Xeon).", "search for the weakest cut, on the learned potential PET-MAD, 2 runs (54 atoms): 35 to 71 s each on 16 vCPUs (AMD EPYC).", "r²SCAN relaxation and single point of the cleaved cell, in our DFT code, 5 runs (29 to 54 atoms): 144 to 448 s each on 16 vCPUs (Intel Xeon).", "PBEsol relaxation of the bulk, in our DFT code (1 atoms): 8 s on 16 vCPUs (AMD EPYC).", "PBEsol single points of the bicrystal and the perfect crystal, in our DFT code (54 atoms): 425 s on 16 vCPUs (Intel Xeon).", "PBEsol single point of the cleaved cell, in our DFT code (54 atoms): 78 s on 16 vCPUs (AMD EPYC).", "RPBE relaxation of the bulk, in our DFT code (1 atoms): 9 s on 16 vCPUs (AMD EPYC).", "RPBE single points of the bicrystal and the perfect crystal, in our DFT code (54 atoms): 125 s on 16 vCPUs (Intel Xeon 6975P-C).", "RPBE single point of the cleaved cell, in our DFT code (54 atoms): 173 s on 16 vCPUs (Intel Xeon Platinum 8488C).", "search for the perfect crystal's weakest flat cut, on the learned potential PET-MAD (29 atoms): 37 s on 8 vCPUs (AMD EPYC)."]}